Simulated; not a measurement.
{"formula": "Sr2AgZn4In3", "space_group": "P-4m2", "property": "optical response and colour of a metal", "method": {"name": "r²SCAN", "program": "dft", "known_error": "In our tests on 21 metals, its reflectance near 633 nm missed the measured one by 4 percentage points in the median, but by 19 to 28 in copper, TiN and AuAl₂, and in an earlier test by 38 in VN."}, "notes": ["The spectrum is that of independent particles, without local fields or spin–orbit coupling. The free electrons' damping isn't calculated, but taken as 0.1 eV. The transitions between bands are smeared by 0.1 eV, and their lifetimes, which would smooth peaks and dips, are left out.", "A reflectance is a flat surface's at normal incidence, and the colour is that of its mirror reflection in daylight. They and ε are means over polarisations. The film is free-standing and has that mean ε, and the sunlight is AM1.5G. The sphere is far smaller than the wavelength, and a value for a range is a mean over photon energy. The dip is the lowest clear local minimum from 390 to 750 nm, and its place is only rough.", "The lowest plasmon is taken as the first energy at which ε₁ rises through zero with an ε₂ under 2, or under 5 if that zero is sharp. The strongest peak of energy loss can lie far higher. Over 8 eV ε₁ often grazes zero, so the plasmon can be many eV wide, and another zero could have counted. Its energy hasn't been tested against measurement."], "structure": {"cell": {"a": 4.567, "c": 11.177}, "sites": [["Sr", "2g", 0, 0.5, 0.2489], ["Ag", "1a", 0, 0, 0], ["Zn", "1c", 0.5, 0.5, 0.5], ["Zn", "1d", 0, 0, 0.5], ["Zn", "2g", 0, 0.5, 0.8721], ["In", "1b", 0.5, 0.5, 0], ["In", "2g", 0, 0.5, 0.6333]], "relaxed_in": "r²SCAN", "starting_structure": "a calculated one from the Alexandria database"}, "values": {"unscreened_plasma_energy_of_free_electrons_eV": 5.11, "least_unscreened_plasma_energy_over_polarisations_eV": 4.57, "polarisation_of_plasmon_and_onset": "across c", "lowest_plasmon_eV": 10.88, "interband_onset_eV": null, "reflectance_percent": {"450 nm": 54, "550 nm": 65, "633 nm": 65, "650 nm": 65}, "permittivity_at_633_nm": {"ε1": -7.8, "ε2": 20}, "dip_in_reflectance": {"wavelength_nm": 410, "reflectance_percent": 50}, "interband_ε2": {"0.5 eV": 80, "0.75 eV": 37, "1 eV": 26, "1.25 eV": 21, "1.5 eV": 19, "2 eV": 20, "3 eV": 10, "5 eV": 4.4}, "plasmonic_quality_−ε1/ε2_at_633_nm": 0.39, "colour_CIELAB": {"L*": 84, "a*": -1, "b*": 9, "C*": 9}, "sunlight_absorbed_by_an_opaque_piece_percent": 34, "daylight_through_a_10_nm_film_percent": 26, "width_of_hyperbolic_range_eV": 0.0, "absorption_of_a_small_sphere_in_water_um2_per_um3": {"400 to 700 nm": 21, "700 to 1350 nm": 5.4}, "mean_interband_ε2_from_800_to_2500_nm": 32}, "ground_state": {"method": "r²SCAN", "program": "dft", "energy_above_hull_meV_per_atom": 74, "magnetic_order": "none"}, "notes_on_the_results": {"notes": ["The free electrons' plasma energy is 5.11 eV (5.4 across c and 4.6 along c). The plasmon is given for light polarised across c, where the crystal conducts best. With the transitions between bands, the lowest plasmon lies at 10.88 eV, where that polarisation's ε₁ rises through zero and ε₂, with the free electrons' part, is 0.52.", "For light polarised across c, the ε₂ of the transitions between bands is already over 1 at 0.3 eV, the lowest energy that is looked at, so no onset is given. A clear window, in which it stays under 1 just above the plasmon, is looked for only where the plasmon lies under 5 eV.", "At 633 nm, by axis, ε is −5.6 + 25i across c and −12 + 9.8i along c. Depending on the polarisation, it reflects 62% across c and 73% along c, a contrast of 11 points.", "The absorption of a small sphere of it in water has no strong, clear peak between 0.5 and 5 eV, but rises to 122 μm² per μm³ by 5 eV. The sphere's plasmon needs ε₁ near −3.5 and a small ε₂."]}, "run_times": {"this_property": ["r²SCAN single point with independent-particle optics (10 atoms, 256 k-points, 128-point k-mesh for the optics, 142 bands, k·p interpolation between the k-points): 3.1 min on 4 vCPUs (Intel Xeon)."]}}